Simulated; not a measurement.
{"formula": "BiPtTe", "space_group": "Pmn2_1", "property": "relaxed structure and formation energy", "method": {"name": "r²SCAN+rVV10", "program": "dft"}, "notes": ["A learned potential took the relaxation's first steps, and DFT finished it. No distortion of lower symmetry was looked for, except any that an order of spins or orbitals brings, so the crystal may be unstable against one.", "The values with spin–orbit coupling rest on a further run, with no atom moved. All the others leave it out. In our tests on four compounds of Pb, formation energies lay 0.12 eV per atom below measured enthalpies on average without the coupling, and 0.03 below with it.", "The hull is built from a list of measured and predicted phases of these elements, in the same method. Most of those were relaxed by a learned potential and then loosely by DFT, which in a few left the potential's cell as it was.", "In our tests the cohesive energies of 22 transition metals missed by 0.4 eV per atom on average, and a compound carries its elements' errors in proportion.", "Without spin–orbit coupling, which lowers free atoms of Tl, Pb, Bi and Po, the cohesive energy is too high.", "The states at the Fermi level are averaged over about 0.1 eV.", "The formation energy is relative to rhombohedral Bi, fcc Pt and trigonal Te."], "values": {"formation_energy_eV_per_atom": -0.353, "energy_above_hull_meV_per_atom": 15, "cohesive_energy_eV_per_atom": 4.08, "band_gap_eV": 0.0, "states_at_fermi_level_per_eV_per_atom": 0.51, "unenhanced_sommerfeld_coefficient_mJ_per_K2_per_mol_of_atoms": 1.21, "density_g_per_cm3": 11.3, "volume_Å3_per_atom": 26.05, "magnetic_order": "none", "formation_energy_with_spin_orbit_eV_per_atom": -0.287, "band_gap_with_spin_orbit_eV": 0.0, "states_at_fermi_level_with_spin_orbit_per_eV_per_atom": 0.54, "dimensions_of_bonding": 3, "is_polar": true, "nearest_neighbours_Å": {"Pt–Te": 2.7, "Bi–Pt": 2.77}, "neighbours": {"Bi": "3 Pt (1 at 2.77 and 2 at 2.78 Å) and 1 Te at 3.02 Å [1 more Te at 3.57 Å]", "Pt": "3 Te (1 at 2.70 and 2 at 2.75 Å) and 3 Bi (1 at 2.77 and 2 at 2.78 Å)", "Te": "3 Pt (1 at 2.70 and 2 at 2.75 Å) and 1 Bi at 3.02 Å [TePt₃Bi tetrahedron, angles 100 to 122°]"}, "shortest_distances_of_other_pairs_Å": {"Bi–Bi": 3.96}, "lowest_mixture_of_other_formulas": [{"formula": "BiPt2Te3", "space_group": "P-3m1", "share_of_atoms": 0.667, "formation_energy_eV_per_atom": -0.394, "structure_is_from": "Alexandria"}, {"formula": "PtBi2", "space_group": "Pbca", "share_of_atoms": 0.333, "formation_energy_eV_per_atom": -0.274, "structure_is_from": "the Materials Project"}], "energy_above_that_mixture_meV_per_atom": 1}, "measured": ["Measured on PtBiTe (pyrite type): band gap 0 eV (a metal, no gap).", "Measured on PtBiTe (maslovite, Pa-3): density 11.81 g/cm³.", "Measured on PtBiTe (maslovite, Pa-3): density 11.81 g/cm³ (calculated from X-ray cell)."], "structure": {"cell": {"a": 4.226, "b": 5.54, "c": 6.677}, "sites": [["Bi", "2a", 0, 0.0267, 0], ["Pt", "2a", 0, 0.2582, 0.3679], ["Te", "2a", 0, 0.4678, 0.7334]], "relaxed_in": "r²SCAN+rVV10", "before_relaxation": {"source": "a calculated one from the Alexandria database", "space_group": "Pmn2_1", "cell": {"a": 4.284, "b": 5.616, "c": 6.72}, "sites": [["Bi", "2a", 0, 0.0256, 0], ["Pt", "2a", 0, 0.2603, 0.3697], ["Te", "2a", 0, 0.4699, 0.736]]}}, "notes_on_the_results": {"notes": ["Through its 3 Te, Pt shares corners with 6 Pt (Pt–Te–Pt 100 to 122°). That count leaves out Bi.", "The crystal lies 15 meV per atom above another structure of this formula, one from the Materials Project in space group P2_13. That structure has a formation energy of −0.368 eV per atom and 25.0 Å³ per atom, and is listed with 12 atoms in its primitive cell. On its own mesh of k-points, that structure's gap is zero in r²SCAN+rVV10. The Materials Project or the COD lists a sample in that space group.", "No lower state came from starting with parallel or opposed spins."], "on_the_method": {"known_error": "On compounds with a large volume per atom in our tests, it missed measured formation enthalpies by 0.06 eV per atom and volumes by 1.7% on average. Its competing phases and elements may have used any of our builds. Put on one zero, their energies agreed within 0.13 meV per atom in nine of ten, but about one magnetic run in fifty ended in another state."}}, "run_times": {"relaxation_and_ground_state": ["The learned potential PET-MAD, first guess at the structure, which DFT may not use (6 atoms): 19 s on 4 vCPUs (AMD EPYC).", "r²SCAN+rVV10 single point, 10 runs (6 atoms): from 10 s (200 k-points, light settings) to 32 s (200 k-points, spin-polarised, light settings) on 4 vCPUs (Intel Xeon), summing to 3.0 min.", "r²SCAN+rVV10 single point, 4 runs (12 atoms, spin-polarised, light settings): from 13 s to 22 s (both of those: 112 k-points) on 16 vCPUs (Intel Xeon), summing to 70 s.", "r²SCAN+rVV10 relaxation (6 atoms, 240 k-points, 6 steps): 12 s on 16 vCPUs (Intel Xeon).", "r²SCAN+rVV10 single point with band energies (6 atoms, 280 k-points, bands at 246 k-points): 16 s on 16 vCPUs (Intel Xeon).", "r²SCAN+rVV10 single point with density of states (6 atoms, 180 k-points, 1,440-point k-mesh for the density of states): 11 s on 16 vCPUs (Intel Xeon).", "r²SCAN+rVV10+SOC single point with density of states (6 atoms, 180 k-points, 1,440-point k-mesh for the density of states): 59 s on 16 vCPUs (Intel Xeon).", "Together these used 58 vCPU-minutes."]}}